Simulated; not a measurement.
{"formula": "Ca3O2(SO4)", "space_group": "Cmc2_1", "property": "effective masses", "method": {"name": "r²SCAN without spin–orbit coupling or phonons, as the bare bands' conductivity masses, averaged over each edge's carriers at 300 K", "program": "The DFT code and BoltzTraP2 26.3.1", "known_error": "In our tests against HSE06 with spin–orbit coupling, r²SCAN's mean masses were 8% off for the electrons of 12 semiconductors and 13% off for the holes of nine, which were mostly too light."}, "notes": ["A carrier's mass is the harmonic mean over directions.", "The distance to the next band is the least at one k-point, among the states within 0.1 eV of the edge.", "Values are capped at 50 mₑ. A heavier mass is only rough, and the interpolation's noise can make it far too light.", "Coordinates of k are in the reciprocal axes of the conventional cell.", "The remaining notes are on the crystal's structure and ground state.", "The gap in r²SCAN is typically 20 to 30% too narrow, by our tests."], "structure": {"cell": {"a": 9.112, "b": 11.026, "c": 5.802}, "sites": [["Ca", "4a", 0, 0.0801, 0], ["Ca", "8b", 0.2162, 0.3997, 0.0123], ["S", "4a", 0, 0.3278, 0.5385], ["O", "4a", 0, 0.2912, 0.7887], ["O", "4a", 0, 0.4622, 0.5261], ["O", "8b", 0.1327, 0.28, 0.4233], ["O", "8b", 0.1637, 0.0045, 0.255]], "relaxed_in": "r²SCAN", "starting_structure": "a calculated one from the Alexandria database"}, "values": {"electron_mass_mₑ": 0.55, "electron_masses_by_direction_mₑ": {"along c": 0.48, "along a": 0.6, "along b": 0.6}, "electron_density_of_states_mass_mₑ": 0.54, "effective_density_of_conduction_states_at_300_K_per_cm3": 1e+19, "conduction_bottom_at": "Γ", "distance_to_the_next_conduction_band_eV": 1.43, "hole_mass_mₑ": 2.1, "hole_masses_by_direction_mₑ": {"along c": 0.71, "along a": "over 50", "along b": "over 50"}, "hole_density_of_states_mass_mₑ": 9.4, "effective_density_of_valence_states_at_300_K_per_cm3": 7.3e+20, "valence_top_at": "zone-boundary point k = (0.5, 0.5, 0)", "distance_to_the_next_valence_band_eV": 0.4}, "ground_state": {"method": "r²SCAN", "program": "dft", "energy_above_hull_meV_per_atom": 124, "magnetic_order": "none"}, "notes_on_the_results": {"notes": ["The valence band comes within 0.02 eV of its top at Γ too.", "Holes, whose edge lies at the zone-boundary point k = (0.5, 0.5, 0): 0.71 mₑ along c, 1000 along a and 13000 along b, with a harmonic mean of 2.14. Their band comes within 0.02 eV of that edge at Γ, where the gap counts as direct. Their density-of-states mass, with all bands and valleys, is 9.42 mₑ. At the edge's own wavevector, the next band lies 0.45 eV lower. Among the states within 0.1 eV of the edge, that vertical distance falls to about 0.40 eV."]}, "run_times": {"this_property": ["r²SCAN single point with band energies, 5 runs (20 atoms, 36 k-points): from 14 s (bands at 42 k-points) to 37 s (bands at 320 k-points) on 16 vCPUs (AMD EPYC), summing to 2.2 min.", "r²SCAN single point with band energies (20 atoms, 36 k-points, bands at 1 k-point): 16 s on 4 vCPUs (AMD EPYC).", "BoltzTraP2, band interpolation and Boltzmann transport (20 atoms, 3 bands, 382 irreducible k-points): 3 s on 4 vCPUs (AMD EPYC).", "Together these used 37 vCPU-minutes."]}}